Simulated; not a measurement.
{"series": "Guests making the same hops into vacancies of amorphous TaN, in which only the guest changes", "guest": "Pd", "host": "amorphous TaN", "what": "One Pd atom on a site of Ta, hopping into a vacancy of that site's element beside it. A real glass needn't diffuse by vacancies, which can close up, above all when it's warm.", "method": "Plane-wave PAW DFT in our DFT code, in neutral cells at the host's own lattice, with a Gaussian smearing of 0.1 eV and no vibrational terms. r²SCAN relaxed the atoms to about 0.025 eV/Å, and ran climbing-image elastic bands to 0.06, at the one k-point (¼, ¼, ¼) and without the program's default test that a top has only one unstable direction. Its energies are single points with a search for lower electronic states, on a shifted 2×2×2 mesh, with a smooth cutoff centred on 510 eV, and are extrapolated to no smearing. PBEsol and RPBE have the same structures, scaled to the host's volume in that functional, with no relaxation or search of their own, so a very low barrier can come out negative. They start from r²SCAN's state, or for a foreign guest from V to Ni afresh, with a moment on it.", "search": "The learned potential PET-MAD-S 1.6 tried 24 random vacancies, each with up to three of its nearest like atoms. 23 stayed open at both ends of a hop with a barrier, and each took its easiest such hop. r²SCAN ran 12 of them for the host's own atom, and these are among those that it confirmed. So they aren't a fair sample of all its sites, and probably favour that atom over a guest. A guest starts from that atom's band. The potential also relaxed three bowed paths for it, and r²SCAN ran the lowest that went another way, if that was about as low. Other neighbours' hops, and the vacancy's way back round the guest, weren't tried.", "definitions": "The substitution energy is that of exchanging a host atom for the guest, with both elements as reservoirs. It and the binding count from any lower state to which the host relaxed once its atom was put back (host_settled_by_eV). A vacancy's formation energy is against its own element too. The binding is positive where the guest makes the vacancy cheaper to form. The barrier is the path's top over its start. The activation over the host's own atom is the guest's barrier, less that atom's on the same hop and less the binding. An element's reference is its crystal, relaxed in each functional: face-centred cubic Pd (μB an atom: 0.4 in r²SCAN, 0.2 in PBEsol, 0.4 in RPBE, though the real metal is no magnet); body-centred cubic Ta. A rate is (kT/h) exp(−barrier/kT), with that prefactor assumed, for a guest that is already at the start. It ignores the hop back, and so is no rate of diffusion. Neighbours lie within 0.45 Å of the sum of the two covalent radii. Charges and volumes are Bader's, and are null where the program warned of unstable basins at or beside the guest, and for Be, whose charges proved erratic. Moments are Hirshfeld's, and in a host that is otherwise no magnet a small one on the cell alone may be an artefact. atoms_near lists those within 3.6 Å of the guest, by their x, y and z from it in Å. band is at the one k-point, and gives each image's distance of the guest from its start in Å, and its energy in eV. Of the other bands, an unfinished one was usually stopped as too high, so its top is no saddle, and one to no well ends under 0.05 eV below its top. band's_warnings are the program's own codes. estimated_change_at_a_relaxed_volume_eV comes from the pressures and the bulk modulus, and isn't included in any value.", "lab_check": "This sort of host hasn't been checked. In metallic glasses, changes between guests in the main method's mean activation over the host's own atom missed those in measured activation energies of diffusion by 105% of their size.", "known_errors": "Sites differ, and one guest's barriers in one host scatter by a median 60% of their mean. A missed path leaves a barrier too high. Twice as many bowed paths from another seed moved 48 barriers by a mean of 0.000 eV (0.0% of their mean size). Going from the one k-point to the mesh moved 1309 barriers of voids and vacancies by a mean of 0.05 eV (5% of their mean size), and a 3×3×3 mesh then moved 16 voids' barriers by a mean of 0.02 eV (1% of their mean size). VASP's r²SCAN, on the same structures, differed from 23 barriers by a mean of 0.005 eV (0.5% of their mean size). The test of a top's order left 13 voids' barriers unchanged, 12 of them in metallic glasses. Three more, in trial cells of nitrides, gave no comparison, as the repeat found a lower start. No larger cell was tried.", "the_host": {"cells": "3 periodic cells with no surface, chosen from four or five for a low energy and no strong Bragg peak, though so small a cell can be partly ordered or demixed. Learned potentials quenched them from the melt (NEP89, under 1 GPa, at about 600 K/ps; PET-MAD-S 1.6 at about 300 K/ps), with springs to keep hot anions from pairing. The learned PET-MAD-S 1.6 annealed each briefly and kept whichever of 430 or more local disturbances, swaps of unlike atoms among them, lowered it, and r²SCAN relaxed it to about zero stress. Such a glass can still settle further, and a deposited film can be more porous, less pure or crystalline.", "atoms_in_a_cell": {"N": 56, "Ta": 56}, "in_r²SCAN_without_spin": {"density_g_cm3": 13.41, "one_cell's_rough_bulk_modulus_GPa": 250, "states_at_the_Fermi_level_per_eV_and_atom": 0.26, "mean_Bader_charges_e": {"N": -1.7, "Ta": 1.7}}}, "over_the_hops": {"on_Ta_sites": {"substitution_energy_eV": {"count": 4, "mean": {"r²SCAN": 2.27, "PBEsol": 2.4, "RPBE": 1.95}, "r²SCAN's_range": [2.95], "r²SCAN's_standard_error": 0.42, "methods'_agreement_beyond_0.05_eV": {"on_each_member's_sign": {"agree": 4, "disagree": 0}, "on_each_pair's_order": {"agree": 6, "disagree": 0}}}, "binding_to_the_vacancy_eV": {"count": 2, "mean": {"PBEsol": 0.1, "RPBE": 0.36}, "r²SCAN's_range": [0.18], "r²SCAN's_standard_error": 0.16, "methods'_agreement_beyond_0.05_eV": {"on_each_member's_sign": {"agree": 1, "disagree": 1}, "on_each_pair's_order": {"agree": 1, "disagree": 0}}}, "barrier_eV": {"count": 3, "mean": {"r²SCAN": 0.22, "PBEsol": 0.16, "RPBE": 0.17}, "r²SCAN's_range": [0.05, 0.38], "r²SCAN's_standard_error": 0.1, "methods'_agreement_beyond_0.05_eV": {"on_each_member's_sign": {"agree": 2, "disagree": 0, "too_close_to_tell": 1}, "on_each_pair's_order": {"agree": 3, "disagree": 0}}}, "activation_over_the_host's_own_atom_eV": {"count": 2, "mean": {"PBEsol": -1.74, "RPBE": -1.73}, "r²SCAN's_range": [-1.33], "r²SCAN's_standard_error": 0.49, "methods'_agreement_beyond_0.05_eV": {"on_each_member's_sign": {"agree": 2, "disagree": 0}, "on_each_pair's_order": {"agree": 1, "disagree": 0}}}}}, "hops": [{"hop": 1, "cell": 1, "between_sites_of": "Ta", "no_barrier": "From both sites the guest relaxed to within 1 Å of one place, so it makes no hop between them.", "no_binding": "The guest's places with and without the vacancy are 3.0 Å apart, so the difference between two sites would count as binding.", "doubts": ["At the start, the guest lies over 1 Å from its place in the hop of the host's own atom."], "substitution_energy_eV": {"r²SCAN": 2.95, "PBEsol": 3.07, "RPBE": 2.67}, "barrier_of_the_host's_own_atom_eV": {"r²SCAN": 1.26, "PBEsol": 1.33, "RPBE": 1.25}, "vacancy's_formation_energy_with_no_guest_eV": {"r²SCAN": 1.42, "PBEsol": 1.67, "RPBE": 1.04}, "in_r²SCAN": {"with_no_vacancy": {"distance_from_the_site_Å": 0.2, "neighbours": {"N": {"count": 4, "shortest_Å": 2.12, "mean_Å": 2.27}, "Ta": {"count": 9, "shortest_Å": 2.73, "mean_Å": 3.12}}, "charge_e": 0.12, "volume_Å³": 15.4, "moment_μB": 0.0}, "at_the_start": {"neighbours": {"Ta": {"count": 6, "shortest_Å": 2.69, "mean_Å": 2.98}}, "charge_e": -0.54, "volume_Å³": 22.3, "moment_μB": 0.0}}}, {"hop": 2, "cell": 2, "between_sites_of": "Ta", "left_the_site": "With no vacancy beside it, the guest slid 1.1 Å off the site.", "no_binding": "The guest's places with and without the vacancy are 1.5 Å apart, so the difference between two sites might count as binding.", "doubts": ["At the start, the guest lies over 1 Å from its place in the hop of the host's own atom.", "Some of these results are doubtful; see the notes after them."], "barrier_eV": {"r²SCAN": 0.21, "PBEsol": 0.2, "RPBE": 0.12}, "end_over_start_eV": {"r²SCAN": 0.21, "PBEsol": 0.2, "RPBE": 0.12}, "substitution_energy_eV": {"r²SCAN": 2.57, "PBEsol": 2.81, "RPBE": 2.24}, "barrier_of_the_host's_own_atom_eV": {"r²SCAN": 1.63, "RPBE": 1.68}, "vacancy's_formation_energy_with_no_guest_eV": {"r²SCAN": 2.39, "PBEsol": 2.97, "RPBE": 1.88}, "log10_of_the_hop's_rate_per_s": {"100 °C": {"r²SCAN": 10.0, "PBEsol": 10.2, "RPBE": 11.3, "spread": 1.3}, "400 °C": {"r²SCAN": 11.6, "PBEsol": 11.7, "RPBE": 12.2, "spread": 0.6}}, "in_r²SCAN": {"with_no_vacancy": {"distance_from_the_site_Å": 1.1, "neighbours": {"N": {"count": 2, "shortest_Å": 2.09, "mean_Å": 2.11}, "Ta": {"count": 8, "shortest_Å": 2.69, "mean_Å": 2.99}}, "charge_e": -0.08, "volume_Å³": 16.8, "moment_μB": 0.0}, "at_the_start": {"neighbours": {"N": {"count": 3, "shortest_Å": 1.99, "mean_Å": 2.09}, "Ta": {"count": 6, "shortest_Å": 2.81, "mean_Å": 3.25}}, "charge_e": 0.43, "volume_Å³": 17.9, "moment_μB": 0.0, "atoms_near": "N 1.89 -0.56 -0.28; N -1.80 0.50 0.77; N 0.44 1.73 -1.35; Ta -1.15 2.40 0.89; N 1.71 0.52 2.38; N -1.13 -2.50 1.35; Ta 2.36 1.10 -1.76; N 0.38 -2.36 -2.18; Ta -0.55 -3.13 -0.57; Ta 2.30 -1.78 -1.65; N -2.77 -0.23 -1.89; N 0.78 3.01 1.45; Ta 3.15 -0.58 1.36; Ta -3.39 0.80 -0.31"}, "at_the_top": {"neighbours": {"N": {"count": 3, "shortest_Å": 2.14, "mean_Å": 2.35}, "Ta": {"count": 5, "shortest_Å": 2.78, "mean_Å": 3.09}}, "charge_e": 0.31, "volume_Å³": 16.8, "moment_μB": 0.0}, "moving_most_across_the_top": "the guest", "at_the_end": {"neighbours": {"N": {"count": 3, "shortest_Å": 2.14, "mean_Å": 2.35}, "Ta": {"count": 5, "shortest_Å": 2.78, "mean_Å": 3.09}}, "charge_e": 0.31, "volume_Å³": 16.8, "moment_μB": 0.0}, "jump_Å": 1.52, "neighbours_left_behind": 4, "other_atoms_that_moved_over_1_Å": [], "band": [[0.0, 0.0], [0.2, 0.01], [0.3, 0.01], [0.5, 0.02], [0.6, 0.04], [0.8, 0.08], [0.9, 0.12], [1.1, 0.17], [1.3, 0.21], [1.4, 0.22], [1.5, 0.22]], "band's_warnings": ["barrier_unreliable"], "other_bands'_tops_eV": ["0.22 (to no well)"], "moved_with_spin": false, "rise_in_the_cell's_pressure_from_start_to_top_GPa": 0.07, "estimated_change_at_a_relaxed_volume_eV": {"barrier": 0.0}}, "notes_on_the_results": {"doubts": ["The end lies under 0.05 eV below the top, on the band or in the single points, so the guest may fall straight back."]}}, {"hop": 3, "cell": 2, "between_sites_of": "Ta", "doubts": ["Some of these results are doubtful; see the notes after them."], "barrier_eV": {"r²SCAN": 0.05, "PBEsol": -0.03, "RPBE": 0.07}, "end_over_start_eV": {"r²SCAN": -0.57, "PBEsol": -0.78, "RPBE": -0.49}, "substitution_energy_eV": {"r²SCAN": 2.49, "PBEsol": 2.57, "RPBE": 2.14}, "binding_to_the_vacancy_eV": {"r²SCAN": 0.18, "PBEsol": -0.14, "RPBE": 0.24}, "activation_over_the_host's_own_atom_eV": {"r²SCAN": -1.33, "PBEsol": -1.17, "RPBE": -1.26}, "barrier_of_the_host's_own_atom_eV": {"r²SCAN": 1.21, "PBEsol": 1.28, "RPBE": 1.1}, "vacancy's_formation_energy_with_no_guest_eV": {"r²SCAN": 2.35, "PBEsol": 2.76, "RPBE": 1.87}, "log10_of_the_hop's_rate_per_s": {"100 °C": {"r²SCAN": 12.2, "PBEsol": 12.9, "RPBE": 11.9, "spread": 1.0}, "400 °C": {"r²SCAN": 12.8, "PBEsol": 13.1, "RPBE": 12.6, "spread": 0.5}}, "in_r²SCAN": {"with_no_vacancy": {"distance_from_the_site_Å": 0.8, "neighbours": {"N": {"count": 3, "shortest_Å": 2.16, "mean_Å": 2.28}, "Ta": {"count": 8, "shortest_Å": 2.77, "mean_Å": 3.06}}, "charge_e": -0.01, "volume_Å³": 16.9, "moment_μB": 0.0}, "at_the_start": {"neighbours": {"N": {"count": 3, "shortest_Å": 2.16}, "Ta": {"count": 7, "shortest_Å": 2.79, "mean_Å": 3.05}}, "charge_e": 0.03, "volume_Å³": 17.7, "moment_μB": 0.0, "atoms_near": "N 0.59 1.27 -1.64; N -2.21 0.48 -0.65; N -1.20 -0.55 2.07; Ta -2.13 1.24 1.31; Ta -1.15 2.12 -1.50; Ta 0.37 0.58 2.79; Ta 2.70 -0.39 1.04; N 0.10 -2.22 -1.92; N 1.90 1.58 1.64; N 1.46 -1.20 2.33; N 0.55 -2.97 0.59; N 2.80 -0.97 -1.02; Ta 2.07 2.33 -0.56; Ta 1.67 -2.65 -0.98; Ta -1.11 -3.26 -0.51"}, "at_the_top": {"neighbours": {"N": {"count": 3, "shortest_Å": 2.21, "mean_Å": 2.33}, "Ta": {"count": 8, "shortest_Å": 2.92, "mean_Å": 3.15}}, "charge_e": 0.1, "volume_Å³": 18.0, "moment_μB": 0.0}, "moving_most_across_the_top": "the guest", "at_the_end": {"neighbours": {"N": {"count": 3, "shortest_Å": 2.01, "mean_Å": 2.1}, "Ta": {"count": 5, "shortest_Å": 2.75, "mean_Å": 2.84}}, "charge_e": 0.1, "volume_Å³": 17.8, "moment_μB": 0.0}, "jump_Å": 2.58, "neighbours_left_behind": 8, "other_atoms_that_moved_over_1_Å": [], "band": [[0.0, 0.0], [0.4, 0.05], [0.8, -0.02], [1.2, -0.29], [1.6, -0.51], [1.8, -0.65], [1.9, -0.59], [2.1, -0.25], [2.3, -0.37], [2.6, -0.54]], "band's_warnings": ["neb_end_point"], "moved_with_spin": false, "rise_in_the_cell's_pressure_from_start_to_top_GPa": -0.46, "estimated_change_at_a_relaxed_volume_eV": {"barrier": 0.04}}, "notes_on_the_results": {"doubts": ["At the start, a host atom lies over 1 Å from its place in the hop of the host's own atom.", "At the end, the guest lies over 1 Å from its place in the hop of the host's own atom."]}}, {"hop": 4, "cell": 3, "between_sites_of": "Ta", "doubts": ["Some of these results are doubtful; see the notes after them."], "barrier_eV": {"r²SCAN": 0.38, "PBEsol": 0.31, "RPBE": 0.31}, "end_over_start_eV": {"r²SCAN": 0.29, "PBEsol": 0.18, "RPBE": 0.26}, "substitution_energy_eV": {"PBEsol": 1.15, "RPBE": 0.73}, "binding_to_the_vacancy_eV": {"PBEsol": 0.35, "RPBE": 0.49}, "activation_over_the_host's_own_atom_eV": {"PBEsol": -2.31, "RPBE": -2.2}, "barrier_of_the_host's_own_atom_eV": {"r²SCAN": 2.21, "PBEsol": 2.28, "RPBE": 2.02}, "vacancy's_formation_energy_with_no_guest_eV": {"PBEsol": 2.16, "RPBE": 1.32}, "log10_of_the_hop's_rate_per_s": {"100 °C": {"r²SCAN": 7.7, "PBEsol": 8.7, "RPBE": 8.7, "spread": 1.0}, "400 °C": {"r²SCAN": 10.3, "PBEsol": 10.8, "RPBE": 10.8, "spread": 0.5}}, "in_r²SCAN": {"with_no_vacancy": {"distance_from_the_site_Å": 0.1, "neighbours": {"N": {"count": 2, "shortest_Å": 2.19, "mean_Å": 2.29}, "Ta": {"count": 10, "shortest_Å": 2.71, "mean_Å": 3.06}}, "charge_e": -0.45, "volume_Å³": 17.4, "moment_μB": 0.0}, "at_the_start": {"neighbours": {"N": {"count": 3, "shortest_Å": 2.11, "mean_Å": 2.27}, "Ta": {"count": 7, "shortest_Å": 2.64, "mean_Å": 3.06}}, "charge_e": 0.03, "volume_Å³": 18.5, "moment_μB": 0.0, "atoms_near": "N -1.70 0.08 -1.23; N 1.82 -0.13 1.31; N 1.21 -0.49 -2.08; Ta -0.56 0.59 2.51; Ta 2.60 0.36 -0.57; N 1.00 -2.69 0.62; Ta 1.36 -2.33 -1.39; Ta -2.96 -0.72 0.09; N 1.94 2.34 -0.27; N -2.35 -0.26 1.97; N -0.09 2.50 2.02; Ta 1.92 1.92 1.77; Ta -1.47 -1.40 -2.62; N 0.05 -1.27 3.14; N -0.61 -3.02 -1.53; Ta -1.61 1.56 -2.64"}, "at_the_top": {"neighbours": {"N": {"count": 2, "shortest_Å": 2.15, "mean_Å": 2.3}, "Ta": {"count": 5, "shortest_Å": 2.73, "mean_Å": 2.94}}, "charge_e": -0.05, "volume_Å³": 19.1, "moment_μB": 0.0}, "moving_most_across_the_top": "the guest", "at_the_end": {"neighbours": {"N": {"count": 2, "shortest_Å": 2.15, "mean_Å": 2.22}, "Ta": {"count": 7, "shortest_Å": 2.81, "mean_Å": 3.1}}, "charge_e": 0.07, "volume_Å³": 18.2, "moment_μB": 0.0}, "jump_Å": 1.26, "neighbours_left_behind": 4, "other_atoms_that_moved_over_1_Å": [], "band": [[0.0, 0.0], [0.0, 0.03], [0.1, 0.13], [0.3, 0.22], [0.4, 0.19], [0.4, 0.16], [0.5, 0.21], [0.8, 0.27], [0.9, 0.29], [1.0, 0.28], [1.3, 0.26]], "moved_with_spin": false, "rise_in_the_cell's_pressure_from_start_to_top_GPa": 0.16, "estimated_change_at_a_relaxed_volume_eV": {"barrier": 0.0}}, "notes_on_the_results": {"doubts": ["The end lies under 0.05 eV below the top, on the band or in the single points, so the guest may fall straight back."]}}], "run_times": ["r²SCAN relaxations and elastic bands in our DFT code, for a hop into a vacancy, 8 runs (111 atoms): 22 to 79 s each on one H200.", "searches for lower electronic states, and single points in r²SCAN, PBEsol and RPBE, in our DFT code, 13 runs (111 to 112 atoms): 40 to 142 s each on one H200.", "a search for paths on the learned potential PET-MAD-S 1.6, 4 runs (111 atoms): 845 to 932 s each on 4 vCPUs (AMD EPYC).", "r²SCAN relaxations in our DFT code, of a guest on the host's site, 4 runs (112 atoms): 299 to 670 s each on 8 vCPUs (AMD EPYC).", "r²SCAN relaxation of an element's crystal in our DFT code, 2 runs (1 atoms): 9 to 11 s each on 8 vCPUs (AMD EPYC).", "PBEsol relaxation of an element's crystal in our DFT code, 2 runs (1 atoms): 8 to 9 s each on 8 vCPUs (AMD EPYC).", "RPBE relaxation of an element's crystal in our DFT code, 2 runs (1 atoms): 8 to 9 s each on 8 vCPUs (AMD EPYC).", "searches for lower electronic states, and single points in r²SCAN, PBEsol and RPBE, in our DFT code, 2 runs (112 atoms): 44 s each on one H100."]}